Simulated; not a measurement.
{"series": "Guests put into the same voids of amorphous Ta₄₀W₃₅Si₂₅, in which only the guest changes", "guest": "Zr", "host": "amorphous Ta₄₀W₃₅Si₂₅", "what": "One extra Zr atom, put in turn into each cell's roomiest void and the roomiest that lies 4.5 Å or more from that, and the lowest way that was found out of the place in which it comes to rest. That can be the site of a host atom, which it has pushed away. These are single hops, often uphill or with neighbours moving too, and not a path across the film.", "method": "Plane-wave PAW DFT in our DFT code, in neutral cells at the host's own lattice, with a Gaussian smearing of 0.1 eV and no vibrational terms. r²SCAN relaxed the atoms to about 0.025 eV/Å, and ran climbing-image elastic bands to 0.06, at the one k-point (¼, ¼, ¼) and without the program's default test that a top has only one unstable direction. Its energies are single points with a search for lower electronic states, on a shifted 2×2×2 mesh, with a smooth cutoff centred on 510 eV, and are extrapolated to no smearing. PBEsol and RPBE have the same structures, scaled to the host's volume in that functional, with no relaxation or search of their own, so a very low barrier can come out negative. They start from r²SCAN's state, or for a foreign guest from V to Ni afresh, with a moment on it.", "search": "The learned potential PET-MAD-S 1.6 let the guest fall, up to six times, to any lower state that it found within 2 Å or behind a barrier under 0.3 eV. It then pulled it in up to 16 directions until it rested in a well 2 Å or more away, and relaxed up to six of those paths. r²SCAN ran up to four of the lowest. From r²SCAN's start, another learned potential then made bands to up to 32 points around the guest, and r²SCAN ran up to three of the lowest. Where r²SCAN met a lower start, both searches proposed again from there, for up to six rounds in all. r²SCAN's lowest band from the last start that moves the guest 1.8 Å or more is given, with any that ends in a well preferred. In 1 of the voids a like guest's result pointed to a much lower path or site, so its path, or its whole structure with this guest in its place, was tried too, with more rounds from any lower start. ", "definitions": "The solution energy is the cell's with the guest, less the host's and that of an atom of the guest's element. Where the host relaxed to a lower state once the guest was taken out, that state is the reference (host_settled_by_eV). The barrier is the path's top over its start, and the top over the element is the sum of those two. Any settling of the glass along the path counts in its top and end. An element's reference is its crystal, relaxed in each functional: hexagonal close-packed Zr. A rate is (kT/h) exp(−barrier/kT), with that prefactor assumed, for a guest that is already at the start. It ignores the hop back, and so is no rate of diffusion. Neighbours lie within 0.45 Å of the sum of the two covalent radii. Charges and volumes are Bader's, and are null where the program warned of unstable basins at or beside the guest, and for Be, whose charges proved erratic. Moments are Hirshfeld's, and in a host that is otherwise no magnet a small one on the cell alone may be an artefact. atoms_near lists those within 3.6 Å of the guest, by their x, y and z from it in Å. band is at the one k-point, and gives each image's distance of the guest from its start in Å, and its energy in eV. Of the other bands, an unfinished one was usually stopped as too high, so its top is no saddle, and one to no well ends under 0.05 eV below its top. band's_warnings are the program's own codes. estimated_change_at_a_relaxed_volume_eV comes from the pressures and the bulk modulus, and isn't included in any value.", "lab_check": "This missed its check. It rests on three loose measurements of Cu's activation energy, with a mark of 25% on average. The last probably includes the energy of solution, and our mean top over the element is 58% under it. We found no value that we could use for amorphous Ta–N, Ta–Si–N, Ti–Si–N, W–N or a carbide. In 32 scored cases in metallic glasses the same barrier was on average 53% off, and too low in all. So these single hops' barriers and rates shouldn't be taken for those of long-range diffusion. No solution energy was checked.", "known_errors": "Sites differ, so in nitrides and carbides a case's mean solution energy has a standard error of about 0.24 eV (34% of its typical size), and its mean barrier one of 0.23 eV (18%). In other hosts those are 0.16 eV (26%) and 0.18 eV (16%). A missed path leaves a barrier too high, and a missed site leaves a solution energy too high and usually its barrier too low. A settling of the glass that no run exposed counts as binding, and leaves a solution energy too low. The later rounds of the search lowered the first round's top by over 0.1 eV in 161 of 791 voids. In 5% of hops the motion across the top is chiefly the host's, so the barrier of the guest's own step may differ. In 15 cases, a search twice as hard from another seed moved 90 solution energies by a mean of 0.24 eV (31% of their mean size): 22 down and 14 up by over 0.1 eV, and at worst by 2.0. It moved 88 barriers by a mean of 0.29 eV (22% of their mean size): 22 down and 24 up by over 0.1 eV, and at worst by 2.5. It moved those 15 cases' mean barriers by a mean of 0.16 eV (12% of their mean size). Going from the one k-point to the mesh moved 1309 barriers of voids and vacancies by a mean of 0.05 eV (5% of their mean size), and a 3×3×3 mesh then moved 16 voids' barriers by a mean of 0.02 eV (1% of their mean size). VASP's r²SCAN, on the same structures, differed from 23 barriers by a mean of 0.005 eV (0.5% of their mean size). The test of a top's order left 13 voids' barriers unchanged, 12 of them in metallic glasses. Three more, in trial cells of nitrides, gave no comparison, as the repeat found a lower start. No larger cell was tried.", "the_host": {"cells": "3 periodic cells with no surface, chosen from four or five for a low energy and no strong Bragg peak, though so small a cell can be partly ordered or demixed. Learned potentials quenched them from the melt (NEP89, under 1 GPa, at about 4 and 60 K/ps). The learned PET-MAD-S 1.6 annealed each briefly and kept whichever of 570 or more local disturbances, swaps of unlike atoms among them, lowered it, and r²SCAN relaxed it to about zero stress. Such a glass can still settle further, and a deposited film can be more porous, less pure or crystalline.", "atoms_in_a_cell": {"Si": 25, "Ta": 40, "W": 35}, "in_r²SCAN_without_spin": {"density_g_cm3": 14.7, "one_cell's_rough_bulk_modulus_GPa": 240, "states_at_the_Fermi_level_per_eV_and_atom": 0.52, "mean_Bader_charges_e": {"Si": -0.92, "Ta": 0.78, "W": -0.23}}}, "over_the_voids": {"solution_energy_eV": {"count": 6, "mean": {"r²SCAN": 1.36, "PBEsol": 1.2, "RPBE": 1.26}, "r²SCAN's_range": [2.25], "r²SCAN's_standard_error": 0.32, "methods'_agreement_beyond_0.05_eV": {"on_each_member's_sign": {"agree": 6, "disagree": 0}, "on_each_pair's_order": {"agree": 13, "disagree": 0, "too_close_to_tell": 2}}}, "barrier_eV": {"count": 6, "mean": {"r²SCAN": 1.94, "PBEsol": 1.92, "RPBE": 1.89}, "r²SCAN's_range": [0.77, 4.53], "r²SCAN's_standard_error": 0.63, "methods'_agreement_beyond_0.05_eV": {"on_each_member's_sign": {"agree": 6, "disagree": 0}, "on_each_pair's_order": {"agree": 15, "disagree": 0}}}, "top_over_the_element_eV": {"count": 6, "mean": {"r²SCAN": 3.3, "PBEsol": 3.11, "RPBE": 3.15}, "r²SCAN's_range": [1.96, 5.78], "r²SCAN's_standard_error": 0.54, "methods'_agreement_beyond_0.05_eV": {"on_each_member's_sign": {"agree": 6, "disagree": 0}, "on_each_pair's_order": {"agree": 14, "disagree": 0, "too_close_to_tell": 1}}}}, "voids": [{"cell": 1, "solution_energy_eV": {"r²SCAN": 1.19, "PBEsol": 1.11, "RPBE": 1.08}, "barrier_eV": {"r²SCAN": 1.27, "PBEsol": 1.24, "RPBE": 1.29}, "top_over_the_element_eV": {"r²SCAN": 2.46, "PBEsol": 2.36, "RPBE": 2.38}, "end_over_start_eV": {"r²SCAN": -0.78, "PBEsol": -0.74, "RPBE": -0.5}, "log10_of_the_hop's_rate_per_s": {"100 °C": {"r²SCAN": -4.3, "PBEsol": -3.9, "RPBE": -4.6, "spread": 0.7}, "400 °C": {"r²SCAN": 3.6, "PBEsol": 3.8, "RPBE": 3.5, "spread": 0.3}}, "in_r²SCAN": {"start's_distance_from_the_void_Å": 1.0, "at_the_start": {"neighbours": {"Si": {"count": 3, "shortest_Å": 2.51, "mean_Å": 2.71}, "Ta": {"count": 7, "shortest_Å": 2.66, "mean_Å": 3.2}, "W": {"count": 4, "shortest_Å": 2.76, "mean_Å": 2.95}}, "charge_e": 1.09, "volume_Å³": 13.5, "moment_μB": 0.0, "atoms_near": "Si 2.30 0.94 0.36; Ta -1.53 2.17 -0.18; Si -0.34 -2.66 -0.63; W -2.37 -1.24 -0.69; W -0.69 -0.44 -2.68; Ta 2.13 -1.73 0.63; Si -2.50 0.16 1.39; W 1.22 0.36 2.62; Ta -0.60 -2.09 2.07; Ta 0.57 2.13 -2.38; W -1.09 1.72 2.62; Ta 0.94 3.02 1.43; Ta 2.70 0.10 -2.21"}, "host_atoms_displaced_over_1_Å_at_the_start": {"Si": 1, "Ta": 2}, "rise_in_the_cell's_pressure_on_insertion_GPa": 2.89, "estimated_change_at_a_relaxed_volume_eV": {"solution_energy": -0.17, "barrier": -0.06}, "at_the_top": {"neighbours": {"Si": {"count": 3, "shortest_Å": 2.5, "mean_Å": 2.69}, "Ta": {"count": 7, "shortest_Å": 2.63, "mean_Å": 3.17}, "W": {"count": 3, "shortest_Å": 2.58, "mean_Å": 2.74}}, "charge_e": 0.91, "volume_Å³": 13.7, "moment_μB": 0.0, "atoms_near": "Si 1.29 2.13 0.24; Si -1.14 -2.28 0.04; W -2.56 -0.20 -0.20; Ta 2.43 -0.55 0.84; W -0.95 0.44 -2.42; Ta 1.30 -1.55 -2.15; Ta -1.38 2.63 0.35; W 0.92 1.17 2.62; Si -1.91 0.70 2.23; Ta -0.61 -1.52 2.54; Ta 2.52 0.98 -1.88; Ta 0.34 2.93 -2.04"}, "moving_most_across_the_top": "Si, 2.6 Å from the guest", "at_the_end": {"neighbours": {"Si": {"count": 4, "shortest_Å": 2.6, "mean_Å": 2.76}, "Ta": {"count": 6, "shortest_Å": 2.64, "mean_Å": 3.06}, "W": {"count": 5, "shortest_Å": 3.08, "mean_Å": 3.49}}, "charge_e": 1.11, "volume_Å³": 14.2, "moment_μB": 0.0}, "jump_Å": 2.94, "neighbours_left_behind": 7, "other_atoms_that_moved_over_1_Å": ["Si 1.8", "Si 1.7", "Ta 1.5", "Ta 1.2"], "band": [[0.0, 0.0], [0.1, 0.08], [0.6, 0.91], [0.9, 1.35], [1.0, 0.8], [0.8, 1.09], [1.1], [1.3, 0.71], [1.7, 0.29], [2.5, -0.34], [2.9, -0.69]], "other_bands'_tops_eV": ["1.40", "1.41", "1.43", "2.01 (unfinished)", "2.82 (unfinished)"], "moved_with_spin": false, "rise_in_the_cell's_pressure_from_start_to_top_GPa": 0.47}}, {"cell": 1, "took_the_site_of_a_host_atom": "Ta", "solution_energy_eV": {"PBEsol": 0.1, "RPBE": 0.11}, "barrier_eV": {"r²SCAN": 3.2, "PBEsol": 3.12, "RPBE": 3.09}, "top_over_the_element_eV": {"PBEsol": 3.22, "RPBE": 3.19}, "end_over_start_eV": {"r²SCAN": 2.97, "PBEsol": 2.91, "RPBE": 2.9}, "log10_of_the_hop's_rate_per_s": {"100 °C": {"r²SCAN": -30.3, "PBEsol": -29.2, "RPBE": -28.8, "spread": 1.5}, "400 °C": {"r²SCAN": -10.8, "PBEsol": -10.2, "RPBE": -10.0, "spread": 0.8}}, "in_r²SCAN": {"start's_distance_from_the_void_Å": 1.8, "at_the_start": {"neighbours": {"Si": {"count": 5, "shortest_Å": 2.59, "mean_Å": 2.89}, "Ta": {"count": 5, "shortest_Å": 3.03, "mean_Å": 3.26}, "W": {"count": 4, "shortest_Å": 2.74, "mean_Å": 3.03}}, "charge_e": 1.34, "volume_Å³": 13.8, "moment_μB": 0.0, "atoms_near": "Si -1.67 1.44 1.37; Si 1.49 0.88 2.12; W 0.88 -2.43 -0.91; Si 0.02 1.11 -2.61; W 2.82 -0.25 0.18; Si -1.89 -2.30 -0.50; Ta -2.89 0.26 -0.86; W -1.09 -1.22 -2.56; Ta -1.21 2.70 -0.94; Ta 1.61 -1.79 2.19; Si 0.98 3.03 0.78; Ta 1.92 -0.66 -2.59; Si -1.01 -2.15 2.32; W -0.64 0.10 3.44; Ta 2.09 2.47 -1.57"}, "host_atoms_displaced_over_1_Å_at_the_start": {"Si": 1, "Ta": 1}, "rise_in_the_cell's_pressure_on_insertion_GPa": 3.0, "estimated_change_at_a_relaxed_volume_eV": {"solution_energy": -0.19, "barrier": -0.09}, "at_the_top": {"neighbours": {"Si": {"count": 4, "shortest_Å": 2.63, "mean_Å": 2.79}, "Ta": {"count": 4, "shortest_Å": 2.79, "mean_Å": 3.17}, "W": {"count": 4, "shortest_Å": 2.7, "mean_Å": 3.19}}, "charge_e": 1.24, "volume_Å³": 15.1, "moment_μB": 0.0, "atoms_near": "Si 0.26 1.26 2.29; W 0.60 -1.41 -2.22; Si 0.10 -2.76 -0.02; Ta -2.16 -1.77 -0.16; Si 1.99 0.85 -1.80; Ta 0.81 2.69 0.10; Si -1.64 2.22 -1.05; W -2.25 1.54 1.36; W -1.43 -0.62 2.98; Si -3.28 0.46 -0.68; Ta -0.28 1.47 -3.07"}, "moving_most_across_the_top": "the guest", "at_the_end": {"neighbours": {"Si": {"count": 5, "shortest_Å": 2.7, "mean_Å": 2.82}, "Ta": {"count": 4, "shortest_Å": 2.72, "mean_Å": 3.03}, "W": {"count": 3, "shortest_Å": 2.72, "mean_Å": 3.0}}, "charge_e": 1.2, "volume_Å³": 14.5, "moment_μB": 0.0}, "jump_Å": 2.33, "neighbours_left_behind": 8, "other_atoms_that_moved_over_1_Å": ["Ta 2.1", "Si 1.6"], "band": [[0.0, 0.0], [0.0, 0.03], [0.1, 0.24], [0.1, 0.7], [0.3, 1.44], [0.3, 1.45], [0.2, 1.35], [0.4, 1.7], [0.9, 2.15], [1.9, 3.15], [2.3, 3.05]], "other_bands'_tops_eV": ["3.17", "6.79", "5.45 (unfinished)"], "moved_with_spin": false, "rise_in_the_cell's_pressure_from_start_to_top_GPa": 0.67}}, {"cell": 2, "solution_energy_eV": {"r²SCAN": 2.25, "PBEsol": 2.03, "RPBE": 2.13}, "barrier_eV": {"r²SCAN": 1.06, "PBEsol": 1.13, "RPBE": 1.02}, "top_over_the_element_eV": {"r²SCAN": 3.31, "PBEsol": 3.15, "RPBE": 3.16}, "end_over_start_eV": {"r²SCAN": 0.62, "PBEsol": 0.64, "RPBE": 0.49}, "log10_of_the_hop's_rate_per_s": {"100 °C": {"r²SCAN": -1.5, "PBEsol": -2.3, "RPBE": -0.9}, "400 °C": {"r²SCAN": 5.2, "PBEsol": 4.7, "RPBE": 5.5, "spread": 0.8}}, "in_r²SCAN": {"start's_distance_from_the_void_Å": 0.7, "at_the_start": {"neighbours": {"Si": {"count": 4, "shortest_Å": 2.72, "mean_Å": 2.79}, "Ta": {"count": 4, "shortest_Å": 2.52, "mean_Å": 2.71}, "W": {"count": 4, "shortest_Å": 2.83, "mean_Å": 2.95}}, "charge_e": 0.9, "volume_Å³": 13.2, "moment_μB": 0.0, "atoms_near": "Ta 1.52 1.26 -1.56; Ta 0.21 -0.30 2.62; Ta -0.43 -2.61 -0.43; Si -1.25 1.96 -1.41; Si -2.41 -0.78 1.13; Si 0.07 -1.03 -2.61; W 0.80 2.45 1.18; Si 1.76 -1.94 1.15; W 2.66 0.53 0.99; Ta -2.35 -0.51 -1.76; W -1.75 1.71 1.74; W 2.38 -1.49 -1.25"}, "host_atoms_displaced_over_1_Å_at_the_start": {}, "rise_in_the_cell's_pressure_on_insertion_GPa": 3.04, "estimated_change_at_a_relaxed_volume_eV": {"solution_energy": -0.19, "barrier": -0.03}, "at_the_top": {"neighbours": {"Si": {"count": 3, "shortest_Å": 2.69, "mean_Å": 2.8}, "Ta": {"count": 6, "shortest_Å": 2.54, "mean_Å": 3.08}, "W": {"count": 6, "shortest_Å": 2.77, "mean_Å": 3.23}}, "charge_e": 1.06, "volume_Å³": 13.9, "moment_μB": 0.0, "atoms_near": "Ta 2.24 0.37 -1.14; Si -0.18 1.67 -2.10; W -1.14 0.77 2.41; Si -1.79 -1.63 1.45; Ta -1.86 -1.67 -1.37; W 1.59 1.64 1.73; Si 0.63 -1.87 -2.10; Ta -2.88 1.01 0.11; Ta 0.72 -1.22 2.72; Ta 0.21 -3.11 0.16; W -0.73 2.97 0.84; W 1.36 2.95 -0.72; W 3.24 -0.40 1.40"}, "moving_most_across_the_top": "Si, 2.7 Å from the guest", "at_the_end": {"neighbours": {"Si": {"count": 2, "shortest_Å": 2.78, "mean_Å": 2.89}, "Ta": {"count": 7, "shortest_Å": 2.62, "mean_Å": 3.18}, "W": {"count": 5, "shortest_Å": 2.76, "mean_Å": 2.98}}, "charge_e": 0.98, "volume_Å³": 14.3, "moment_μB": 0.0}, "jump_Å": 1.98, "neighbours_left_behind": 4, "other_atoms_that_moved_over_1_Å": ["Si 2.1", "Ta 1.3"], "band": [[0.0, 0.0], [0.4, 0.17], [0.8, 0.25], [0.9, 0.36], [1.0, 0.66], [1.2, 1.02], [1.5, 0.62], [1.6, 0.67], [1.7, 0.7], [1.9, 0.82], [2.0, 0.63]], "other_bands'_tops_eV": ["1.55", "1.77 (unfinished)", "1.81 (unfinished)", "2.25 (unfinished)", "3.79 (unfinished)"], "moved_with_spin": false, "rise_in_the_cell's_pressure_from_start_to_top_GPa": 0.26}}, {"cell": 2, "doubts": ["Some of these results are doubtful; see the notes after them."], "solution_energy_eV": {"r²SCAN": 2.18, "PBEsol": 2.02, "RPBE": 2.03}, "barrier_eV": {"r²SCAN": 0.77, "PBEsol": 0.69}, "top_over_the_element_eV": {"r²SCAN": 2.94, "PBEsol": 2.71, "RPBE": 2.71}, "end_over_start_eV": {"r²SCAN": -0.53, "PBEsol": -0.47, "RPBE": -0.52}, "log10_of_the_hop's_rate_per_s": {"100 °C": {"r²SCAN": 2.6, "PBEsol": 3.6, "RPBE": 3.7, "spread": 1.1}, "400 °C": {"r²SCAN": 7.4, "PBEsol": 8.0, "RPBE": 8.0, "spread": 0.6}}, "in_r²SCAN": {"start's_distance_from_the_void_Å": 1.0, "at_the_start": {"neighbours": {"Si": {"count": 3, "shortest_Å": 2.6, "mean_Å": 2.93}, "Ta": {"count": 8, "shortest_Å": 2.7, "mean_Å": 3.07}, "W": {"count": 2, "shortest_Å": 2.6, "mean_Å": 3.01}}, "charge_e": 0.9, "volume_Å³": 14.9, "moment_μB": 0.0, "atoms_near": "W 1.21 2.15 0.82; Si 0.90 -0.70 -2.34; Ta -1.23 -2.32 0.64; Ta 1.02 -0.60 2.52; Ta -2.07 1.72 -1.04; Ta -1.67 -1.07 -2.20; Si -2.98 -0.30 0.29; Si 2.97 0.18 1.10; Ta 2.83 0.72 -1.47; Ta 2.36 -2.23 0.36; Ta -2.02 0.74 2.52; Ta 0.40 1.73 -2.84; W 0.43 -3.02 -1.55; Si -1.26 2.99 1.31"}, "host_atoms_displaced_over_1_Å_at_the_start": {"Si": 1}, "rise_in_the_cell's_pressure_on_insertion_GPa": 3.26, "estimated_change_at_a_relaxed_volume_eV": {"solution_energy": -0.22, "barrier": -0.05}, "at_the_top": {"neighbours": {"Si": {"count": 5, "shortest_Å": 2.65, "mean_Å": 3.0}, "Ta": {"count": 8, "shortest_Å": 2.7, "mean_Å": 3.17}, "W": {"count": 1, "shortest_Å": 2.76, "mean_Å": 2.76}}, "charge_e": 1.1, "volume_Å³": 14.6, "moment_μB": 0.0, "atoms_near": "Si 0.73 -1.48 -2.06; Ta 0.89 -1.25 2.22; W 1.98 1.77 0.75; Ta -2.31 0.85 -1.35; Si -1.69 1.99 1.08; Si -0.41 2.77 -0.92; Ta -1.06 -2.87 0.63; Ta 2.72 0.01 -1.59; Ta 0.18 0.88 -3.06; Ta -2.22 -0.19 2.34; Si -3.05 -1.20 0.08; Si 3.07 -0.69 0.97; Ta -1.80 -1.84 -2.39"}, "moving_most_across_the_top": "W, 3.9 Å from the guest", "at_the_end": {"neighbours": {"Si": {"count": 4, "shortest_Å": 2.67, "mean_Å": 2.77}, "Ta": {"count": 9, "shortest_Å": 2.84, "mean_Å": 3.33}, "W": {"count": 2, "shortest_Å": 2.93, "mean_Å": 3.08}}, "charge_e": 1.29, "volume_Å³": 14.4, "moment_μB": 0.0}, "jump_Å": 1.91, "neighbours_left_behind": 4, "other_atoms_that_moved_over_1_Å": ["W 2.3", "Si 1.8", "Si 1.2"], "band": [[0.0, 0.0], [0.3, 0.17], [0.6, 0.53], [0.8, 0.6], [0.9, 0.67], [0.9, 0.62], [1.2, 0.48], [1.6, -0.06], [1.8, -0.53], [1.9, -0.71]], "other_bands'_tops_eV": ["0.88", "0.99 (unfinished)", "0.99 (unfinished)", "1.11 (unfinished)"], "moved_with_spin": false, "rise_in_the_cell's_pressure_from_start_to_top_GPa": 0.32}, "notes_on_the_results": {"doubts": ["The motion across the top is chiefly that of other atoms, so the barrier of the hopping atom's own step may differ."]}}, {"cell": 3, "doubts": ["Some of these results are doubtful; see the notes after them."], "solution_energy_eV": {"r²SCAN": 1.12, "PBEsol": 0.8, "RPBE": 1.03}, "barrier_eV": {"r²SCAN": 0.84, "PBEsol": 0.82, "RPBE": 0.85}, "top_over_the_element_eV": {"r²SCAN": 1.96, "PBEsol": 1.62, "RPBE": 1.88}, "end_over_start_eV": {"r²SCAN": -0.05, "PBEsol": 0.06, "RPBE": -0.02}, "log10_of_the_hop's_rate_per_s": {"100 °C": {"r²SCAN": 1.5, "PBEsol": 1.9}, "400 °C": {"r²SCAN": 6.9, "PBEsol": 7.0, "RPBE": 6.8, "spread": 0.2}}, "host_settled_by_eV": {"r²SCAN": 0.33}, "in_r²SCAN": {"start's_distance_from_the_void_Å": 1.3, "at_the_start": {"neighbours": {"Si": {"count": 4, "shortest_Å": 2.68, "mean_Å": 2.95}, "Ta": {"count": 7, "shortest_Å": 2.61, "mean_Å": 3.14}, "W": {"count": 3, "shortest_Å": 2.79, "mean_Å": 3.23}}, "charge_e": 0.93, "volume_Å³": 15.1, "moment_μB": 0.0, "atoms_near": "Ta 1.18 1.37 -1.89; Si 0.95 2.38 0.81; Ta 0.12 -1.65 2.24; W 2.55 -0.99 0.52; Ta -2.69 0.58 0.68; Si -1.25 2.54 -0.58; Ta 0.14 -2.86 -0.55; Si -2.35 -1.48 -1.10; W -1.87 0.93 -2.38; Si 1.64 0.44 2.74; Ta -0.65 1.69 2.84"}, "host_atoms_displaced_over_1_Å_at_the_start": {"Ta": 1}, "rise_in_the_cell's_pressure_on_insertion_GPa": 2.62, "estimated_change_at_a_relaxed_volume_eV": {"solution_energy": -0.18, "barrier": 0.02}, "at_the_top": {"neighbours": {"Si": {"count": 2, "shortest_Å": 2.63, "mean_Å": 2.69}, "Ta": {"count": 6, "shortest_Å": 2.64, "mean_Å": 3.07}, "W": {"count": 6, "shortest_Å": 2.88, "mean_Å": 3.33}}, "charge_e": 1.08, "volume_Å³": 14.8, "moment_μB": 0.0, "atoms_near": "Si 1.07 -0.95 -2.21; Ta -1.30 -2.28 0.18; Ta 0.48 2.63 -0.45; Si -2.69 0.20 -0.48; W 2.36 0.89 1.39; Ta -0.05 0.40 2.86; W -1.58 -1.23 -2.39; W 2.78 0.90 -1.46; Ta 2.79 -1.65 -0.48; Ta -0.03 1.26 -3.03; W 1.98 -1.54 2.14"}, "moving_most_across_the_top": "the guest", "at_the_end": {"neighbours": {"Si": {"count": 2, "shortest_Å": 2.59, "mean_Å": 2.69}, "Ta": {"count": 5, "shortest_Å": 2.7, "mean_Å": 3.0}, "W": {"count": 7, "shortest_Å": 2.88, "mean_Å": 3.22}}, "charge_e": 1.25, "volume_Å³": 13.9, "moment_μB": 0.0}, "jump_Å": 2.4, "neighbours_left_behind": 7, "other_atoms_that_moved_over_1_Å": ["Ta 2.3", "Ta 2.1", "Si 2.1", "Ta 1.3"], "band": [[0.0, 0.0], [0.1, 0.07], [0.3, 0.16], [0.9, 0.43], [1.2, 0.44], [0.47], [1.6, 0.56], [2.0], [2.3, 0.41], [2.4, 0.12], [2.4, -0.08]], "other_bands'_tops_eV": ["2.33"], "moved_with_spin": false, "rise_in_the_cell's_pressure_from_start_to_top_GPa": -0.21}, "notes_on_the_results": {"doubts": ["The host settled by 0.3 eV around this guest, so its cell is no longer quite the one that other guests met."]}}, {"cell": 3, "took_the_site_of_a_host_atom": "Ta", "solution_energy_eV": {"r²SCAN": 1.26, "PBEsol": 1.12, "RPBE": 1.17}, "barrier_eV": {"r²SCAN": 4.53, "PBEsol": 4.5, "RPBE": 4.39}, "top_over_the_element_eV": {"r²SCAN": 5.78, "PBEsol": 5.62, "RPBE": 5.57}, "end_over_start_eV": {"r²SCAN": 4.37, "PBEsol": 4.22, "RPBE": 4.23}, "log10_of_the_hop's_rate_per_s": {"100 °C": {"r²SCAN": -48.2, "PBEsol": -47.9, "RPBE": -46.5, "spread": 1.7}, "400 °C": {"r²SCAN": -20.7, "PBEsol": -20.5, "RPBE": -19.8, "spread": 0.9}}, "in_r²SCAN": {"start's_distance_from_the_void_Å": 2.4, "at_the_start": {"neighbours": {"Si": {"count": 4, "shortest_Å": 2.58, "mean_Å": 2.84}, "Ta": {"count": 9, "shortest_Å": 3.11, "mean_Å": 3.38}, "W": {"count": 3, "shortest_Å": 2.88, "mean_Å": 3.22}}, "charge_e": 1.39, "volume_Å³": 14.7, "moment_μB": 0.0, "atoms_near": "Si 2.43 0.21 0.84; Si -1.92 -0.93 -1.72; W -2.72 -0.10 0.95; Si -1.58 2.22 1.07; W -0.02 2.95 -0.79; Ta 1.31 -2.56 1.20; Si 2.25 2.03 -0.75; Ta 1.11 2.30 1.84; Ta 0.17 -2.61 -1.76; Ta -2.05 1.56 -1.85; Ta -1.19 -1.72 2.68; Ta -2.02 -2.74 0.06; Ta 2.97 -1.66 -0.94"}, "host_atoms_displaced_over_1_Å_at_the_start": {"Si": 1, "Ta": 2}, "rise_in_the_cell's_pressure_on_insertion_GPa": 3.62, "estimated_change_at_a_relaxed_volume_eV": {"solution_energy": -0.28, "barrier": -0.15}, "at_the_top": {"neighbours": {"Si": {"count": 3, "shortest_Å": 2.62, "mean_Å": 2.97}, "Ta": {"count": 8, "shortest_Å": 2.75, "mean_Å": 3.2}, "W": {"count": 3, "shortest_Å": 3.07, "mean_Å": 3.42}}, "charge_e": 1.24, "volume_Å³": 15.9, "moment_μB": 0.0, "atoms_near": "Si 2.04 1.64 0.09; Ta -1.66 -0.64 2.10; Ta 2.32 -1.76 -0.79; Ta -2.40 -1.72 -0.79; W -2.90 0.99 0.15; Ta -0.11 -1.59 -2.63; Si -2.01 0.20 -2.33; Ta 2.08 0.61 -2.21; Ta 1.51 0.97 2.61; Si -0.11 -3.15 -0.68; W 3.37 -0.21 0.89"}, "moving_most_across_the_top": "Ta, 3.1 Å from the guest", "at_the_end": {"neighbours": {"Si": {"count": 3, "shortest_Å": 2.67, "mean_Å": 2.8}, "Ta": {"count": 7, "shortest_Å": 2.72, "mean_Å": 3.06}, "W": {"count": 5, "shortest_Å": 3.07, "mean_Å": 3.34}}, "charge_e": 1.25, "volume_Å³": 14.2, "moment_μB": 0.0}, "jump_Å": 2.32, "neighbours_left_behind": 7, "other_atoms_that_moved_over_1_Å": ["Ta 2.0", "Si 1.7", "Ta 1.3"], "band": [[0.0, 0.0], [0.1, 0.16], [0.1, 2.03], [0.6, 3.61], [4.49], [1.6, 3.99], [2.0, 2.72], [2.5, 1.77], [2.2, 3.31], [2.2, 4.39], [2.3, 4.21]], "band's_warnings": ["neb_end_point"], "other_bands'_tops_eV": ["3.52 (to no well)"], "moved_with_spin": false, "rise_in_the_cell's_pressure_from_start_to_top_GPa": 0.88}}], "run_times": ["a search for paths on the learned potential PET-MAD-S 1.6 (101 atoms): 3,875 s on 16 vCPUs (AMD EPYC).", "r²SCAN relaxations and elastic bands in our DFT code, for a guest in a void, 18 runs (101 atoms): 23 to 113 s each on one H100.", "searches for saddles and their ends with a learned potential, and not DFT, 8 runs (101 atoms): 7 to 148 s each on one shared H100.", "searches for lower electronic states, and single points in r²SCAN, PBEsol and RPBE, in our DFT code, 8 runs (100 to 101 atoms): 43 to 175 s each on one H100.", "a search for paths on the learned potential PET-MAD-S 1.6, 3 runs (101 atoms): 2,453 to 3,162 s each on 4 vCPUs (AMD EPYC).", "r²SCAN relaxation of an element's crystal in our DFT code (2 atoms): 12 s on 8 vCPUs (AMD EPYC).", "PBEsol relaxation of an element's crystal in our DFT code (2 atoms): 8 s on 8 vCPUs (AMD EPYC).", "RPBE relaxation of an element's crystal in our DFT code (2 atoms): 9 s on 8 vCPUs (AMD EPYC).", "searches for lower electronic states, and single points in r²SCAN, PBEsol and RPBE, in our DFT code, 2 runs (100 atoms): 38 to 43 s each on one H200."]}